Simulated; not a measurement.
{"formula": "NbV2Ge6", "space_group": "C222", "property": "magnetic moments under pressure", "method": {"name": "r²SCAN, from cells of slightly less and more volume with the shape and atoms relaxed, at 0 K", "program": "dft", "known_error": "In our tests of r²SCAN on three strongly magnetic metals, the net moment's fall with pressure was within 12% of the measured one in two of them, but three times too small in YFe₂, and in 29 crystals whose d ln m/d ln V was 1 or more, another meta-GGA found no magnetic order in half, and typically differed by a factor of two in the rest."}, "caution": "The crystal's structure or ground state is in some doubt; see the notes after the results.", "values": {"log_moment_slope_with_log_volume": 5.16, "hydrostatic_bulk_modulus_GPa": 144}, "structure": {"cell": {"a": 4.873, "b": 8.381, "c": 6.647}, "sites": [["Nb", "2a", 0, 0, 0], ["V", "4k", 0.25, 0.25, 0.6683], ["Ge", "4g", 0, 0.3345, 0], ["Ge", "8l", 0.245, 0.4148, 0.3387]], "relaxed_in": "r²SCAN", "starting_structure": "a calculated one from the Alexandria database"}, "ground_state": {"method": "r²SCAN", "program": "dft", "energy_above_hull_meV_per_atom": 77, "magnetic_order": "ferromagnetic", "kind_of_order_is_decided_in_this_method": false}, "notes_on_the_results": {"notes": ["With 2% less and more volume (steps of 0.02 in ln V), and the shape and atoms relaxed, in the same magnetic order, the pressure changes by +3.02 and −2.74 GPa, which is a bulk modulus of 144 GPa. Each 1% of volume changes a by 0.37%, b by 0.37% and c by 0.26%.", "The integral of the spin density's size, which is 0.16 μB per atom, changes by −9.94% when squeezed and by +10.69% when stretched, so d ln m/d ln V is 5.16. The net moment changes by −0.072 and +0.073 μB per formula unit.", "The remaining notes are on the crystal's structure and ground state.", "The magnetic order is undecided, since the lowest states are too close to rank with confidence. DFT often gives a metal weak moments that the real one lacks, so this one's may not be real."]}, "run_times": {"this_property": ["r²SCAN relaxation in a fixed cell, 6 runs (9 atoms, 600 k-points, spin-polarised): from 31 s (2 steps) to 46 s (3 steps) on 16 vCPUs (AMD EPYC), summing to 3.8 min."]}}